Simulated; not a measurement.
{"formula": "Th8In", "space_group": "I4/mmm", "property": "electric field gradients and quadrupole couplings", "method": {"name": "r²SCAN", "program": "dft", "known_error": "In our tests on 74 crystals, 83 quadrupole couplings of various elements lay typically 10% from the measured ones, and within 25% four times in five, though small ones can be far off."}, "notes": ["The gradients are for atoms at rest. Vzz is the tensor's principal value of largest size. A coupling is the size of eQVzz/h, for the isotope's tabulated quadrupole moment Q (Stone, IAEA, INDC(NDS)-0833, 2021). A site's number counts its element's sites in the structure's order.", "Spin–orbit coupling is left out, which can move the gradients at and beside Th and In. In our tests it moved some heavy elements' by next to nothing, and Bi's in Bi₂Se₃ by over half.", "We haven't compared a gradient at Th1 and Th2 with measurement, so the known error doesn't cover it."], "caution": "Some of these results are doubtful; see the notes after them.", "structure": {"cell": {"a": 10.816, "c": 4.889}, "sites": [["Th", "8h", 0.3359, 0.3359, 0], ["Th", "8i", 0.3297, 0, 0], ["In", "2a", 0, 0, 0]], "relaxed_in": "r²SCAN", "starting_structure": "a calculated one from the Alexandria database"}, "values": {"sites": {"Th1": {"Vzz_1e21_V_per_m2": 14.0, "asymmetry": 0.49, "isotope": "229Th", "quadrupole_coupling_size_MHz": 1055, "highest_NQR_line_MHz": 303}, "Th2": {"Vzz_1e21_V_per_m2": 8.57, "asymmetry": 0.29, "isotope": "229Th", "quadrupole_coupling_size_MHz": 644, "highest_NQR_line_MHz": 190}, "In": {"Vzz_1e21_V_per_m2": -1.98, "asymmetry": 0.0, "Vzz_axis": "along c", "isotope": "115In", "quadrupole_coupling_size_MHz": 37.0, "highest_NQR_line_MHz": 6.17}}}, "ground_state": {"method": "r²SCAN", "program": "dft", "energy_above_hull_meV_per_atom": 48, "magnetic_order": "none"}, "notes_on_the_results": {"notes": ["At In, a coarser mesh of k-points changes the gradient by 5%.", "By Löwdin's projections, In's p orbital along the axis of Vzz holds 0.74 electrons, and the two across it 0.71 each on average. These counts move charge from anions to cations, so they compare only between sites with like neighbours, and to about 0.03 electron. In our tests an imbalance of under 0.2 electron followed the gradient poorly.", "At Th1 and Th2, a coarser mesh of k-points may change the gradient by up to a quarter, or by 0.04 × 10²¹ V/m² where it is small."]}, "run_times": {"this_property": ["r²SCAN single point with electric field gradients (9 atoms, 1,440 k-points): 25 s on 16 vCPUs (Intel Xeon).", "r²SCAN single point with electric field gradients (9 atoms, 648 k-points): 38 s on 4 vCPUs (Intel Xeon).", "r²SCAN single point (9 atoms, 320 k-points): 47 s on 4 vCPUs (Intel Xeon).", "Together these used 12 vCPU-minutes."]}}